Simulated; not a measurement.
{"formula": "Pd2InGa", "space_group": "P2_1", "property": "electric field gradients and quadrupole couplings", "method": {"name": "r²SCAN", "program": "our DFT code", "known_error": "In our tests on 74 crystals, 83 quadrupole couplings of various elements lay typically 10% from the measured ones, and within 25% four times in five, though small ones can be far off."}, "notes": ["The gradients are for atoms at rest. Vzz is the tensor's principal value of largest size. A coupling is the size of eQVzz/h, for the isotope's tabulated quadrupole moment Q (Stone, IAEA, INDC(NDS)-0833, 2021). A site's number counts its element's sites in the structure's order.", "Spin–orbit coupling is left out, which can move the gradients at and beside In. In our tests it moved some heavy elements' by next to nothing, and Bi's in Bi₂Se₃ by over half."], "caution": "Some of these results are doubtful; see the notes after them.", "values": {"sites": {"Pd1": {"Vzz_1e21_V_per_m2": 1.35, "asymmetry": 0.44, "isotope": "105Pd", "quadrupole_coupling_size_MHz": 21.6, "highest_NQR_line_MHz": 6.25}, "Pd2": {"Vzz_1e21_V_per_m2": -1.42, "asymmetry": 0.54, "isotope": "105Pd", "quadrupole_coupling_size_MHz": 22.6, "highest_NQR_line_MHz": 6.45}, "In": {"Vzz_1e21_V_per_m2": -8.73, "asymmetry": 0.23, "isotope": "115In", "quadrupole_coupling_size_MHz": 163, "highest_NQR_line_MHz": 27.0}, "Ga": {"Vzz_1e21_V_per_m2": -6.86, "asymmetry": 0.09, "Vzz_axis": "towards a neighbouring Pd", "isotope": "69Ga", "quadrupole_coupling_size_MHz": 28.4, "highest_NQR_line_MHz": 14.2}}}, "structure": {"cell": {"a": 5.066, "b": 5.102, "c": 5.08, "beta": 92.69}, "sites": [["Pd", "2a", 0.134, 0, 0.3754], ["Pd", "2a", 0.3491, 0.7238, 0.9048], ["In", "2a", 0.341, 0.5079, 0.4091], ["Ga", "2a", 0.1617, 0.196, 0.909]], "relaxed_in": "r²SCAN", "starting_structure": "a calculated one from the Open Quantum Materials Database"}, "ground_state": {"method": "r²SCAN", "program": "our DFT code", "energy_above_hull_meV_per_atom": 29, "magnetic_order": "none"}, "notes_on_the_results": {"notes": ["Among the atoms of Ga, Vzz lies along 2 different directions.", "By Löwdin's projections, Ga's p orbital along the axis of Vzz holds 0.81 electrons, and the two across it 0.67 each on average. These counts move charge from anions to cations, so they compare only between sites with like neighbours, and to about 0.03 electron. In our tests an imbalance of under 0.2 electron followed the gradient poorly.", "The gradient at Pd1 and Pd2 is what is left of large parts that cancel. In our repeats of gradients over 0.3 × 10²¹ V/m² that passed our other checks, our DFT code's and VASP's sizes differed by over a quarter at 3 of 36 sites of Pd and 12 of 55 of Pt.", "At Pd1, Pd2 and In, a coarser mesh of k-points may change the gradient by up to a quarter, or by 0.04 × 10²¹ V/m² where it is small.", "The remaining notes are on the crystal's structure and ground state.", "Another structure of this formula, one from Alexandria in space group P6_3/mmc, lies 19 meV per atom below the crystal."]}, "run_times": {"this_property": ["Our DFT code, r²SCAN single point with electric field gradients, 2 runs (8 atoms): 73 s (1,458 k-points) and 2.7 min (2,992 k-points) on 16 vCPUs (Intel Xeon).", "Our DFT code, r²SCAN single point (8 atoms, 686 k-points): 32 s on 16 vCPUs (Intel Xeon).", "Together these used 72 vCPU-minutes."]}}